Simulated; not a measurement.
{"formula": "NbFe4Au", "space_group": "F-43m", "property": "Bader charges", "method": {"name": "r²SCAN, with Bader's analysis of the density", "program": "our DFT code", "known_error": "In our tests on over 100 crystals, our DFT code's and VASP's mean charges of an element differed by 0.01 e in the median, and by about 0.3 e at most, in perchlorates, where our DFT code's match a calculation with all the electrons."}, "notes": ["A Bader charge is not an oxidation state: in a salt it's usually smaller, and in an alloy it also counts how the atoms share the space.", "Our own script averages the atoms' charges, and gives any maximum of the density on a bond between two like atoms of a non-metal or metalloid to those atoms.", "Electrons between the atoms, as in an electride, count as an atom's unless the density has a maximum there.", "The values leave out spin–orbit coupling.", "The remaining notes are on the crystal's structure and ground state.", "r²SCAN puts the magnetic metals Cr, Fe and Co too low in energy beside many of their compounds, so one that has been made can seem unstable, most of all where that element is among its competing phases.", "r²SCAN can give a metal moments that are too large, or that the real one lacks, and can choose the wrong order."], "values": {"mean_charges_e": {"Nb": 1.13, "Fe": -0.05, "Au": -0.94}, "mean_basin_volumes_Å3": {"Nb": 14.2, "Fe": 11.8, "Au": 19.6}}, "structure": {"cell": {"a": 6.87}, "sites": [["Nb", "4a", 0, 0, 0], ["Fe", "16e", 0.6261, 0.6261, 0.6261], ["Au", "4c", 0.25, 0.25, 0.25]], "relaxed_in": "r²SCAN", "starting_structure": "a calculated one from the Open Quantum Materials Database"}, "ground_state": {"method": "r²SCAN", "program": "our DFT code", "energy_above_hull_meV_per_atom": 35, "magnetic_order": "ferrimagnetic"}, "run_times": {"this_property": ["Our DFT code, r²SCAN single point with Bader charges (6 atoms, 10×10×10 k-mesh, spin-polarised): 44 s on 4 vCPUs (AMD EPYC)."]}}